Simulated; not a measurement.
{"formula": "PbMnBr6", "space_group": "P-31m", "property": "relaxed structure and formation energy", "method": {"name": "r²SCAN+U+rVV10 (U = 1.7 eV on Mn)", "program": "dft", "known_error": "On oxides and halides with a U in our tests, it missed measured formation enthalpies by 0.03 eV per atom and volumes by 2% on average. Its competing phases and elements may have used any of our builds. Put on one zero, their energies agreed within 0.13 meV per atom in nine of ten, but about one magnetic run in fifty ended in another state."}, "notes": ["A learned potential took the relaxation's first steps, and DFT finished it. No distortion of lower symmetry was looked for, except any that an order of spins or orbitals brings, so the crystal may be unstable against one.", "The values with spin–orbit coupling rest on a further run, with no atom moved and the spins started along c. All the others leave it out. In our tests on four compounds of Pb, formation energies lay 0.12 eV per atom below measured enthalpies on average without the coupling, and 0.03 below with it.", "The hull is built from a list of measured and predicted phases of these elements, in the same method. Most of those were relaxed by a learned potential and then loosely by DFT, which in a few left the potential's cell as it was.", "The energies of the metals with a U, and of O₂, F₂ and Cl₂, each have a shift that is fitted to measured formation enthalpies.", "The formation energy is relative to fcc Pb, Mn's fitted energy and solid Br₂.", "Our list of phases has no other structure of this formula, so none was compared.", "In our tests on five chlorides and bromides, the gap in r²SCAN with a U was up to 1.5 eV too narrow.", "r²SCAN+U+rVV10 can choose the wrong magnetic order, or give one to a crystal that really has none."], "caution": "Some of these results are doubtful; see the notes after them.", "structure": {"cell": {"a": 6.487, "c": 7.28}, "sites": [["Pb", "1a", 0, 0, 0], ["Mn", "1b", 0, 0, 0.5], ["Br", "6k", 0.3153, 0, 0.3038]], "relaxed_in": "r²SCAN+U+rVV10 (U = 1.7 eV on Mn)", "before_relaxation": {"source": "a calculated one from the Alexandria database", "space_group": "C2/m", "cell": {"a": 7.098, "b": 12.262, "c": 7.34, "beta": 90.58}, "sites": [["Pb", "2a", 0, 0, 0], ["Mn", "2c", 0, 0, 0.5], ["Br", "4i", 0.2857, 0, 0.3104], ["Br", "8j", 0.1428, 0.1433, 0.6938]]}}, "values": {"formation_energy_eV_per_atom": -0.7, "energy_above_hull_meV_per_atom": 167, "band_gap_eV": 0.24, "gap_is_direct": false, "least_direct_gap_eV": 0.32, "density_g_per_cm3": 4.64, "volume_Å3_per_atom": 33.16, "magnetic_order": "ferromagnetic", "kind_of_order_is_decided_in_this_method": true, "net_moment_μB_per_formula_unit": 3.0, "formation_energy_with_spin_orbit_eV_per_atom": -0.667, "band_gap_with_spin_orbit_eV": 0.16, "dimensions_of_bonding": 1, "is_polar": false, "nearest_neighbours_Å": {"Mn–Br": 2.49, "Pb–Br": 3.01}, "neighbours": {"Pb": "6 Br at 3.01 Å", "Mn": "6 Br at 2.49 Å [MnBr₆ octahedron]", "Br": "1 Mn at 2.49 Å and 1 Pb at 3.01 Å (Mn–Br–Pb 82°)"}, "shortest_distances_of_other_pairs_Å": {"Pb–Mn": 3.64}, "lowest_mixture_of_other_formulas": [{"formula": "MnBr2", "space_group": "P-3m1", "share_of_atoms": 0.375, "formation_energy_eV_per_atom": -1.259, "structure_is_from": "the Materials Project"}, {"formula": "PbBr2", "space_group": "Pnma", "share_of_atoms": 0.375, "formation_energy_eV_per_atom": -1.055, "structure_is_from": "the Materials Project"}, {"formula": "Br2", "share_of_atoms": 0.25}], "energy_above_that_mixture_meV_per_atom": 167}, "notes_on_the_results": {"notes": ["The crystal's relaxation began in space group C2/m with 8 atoms in the primitive cell, and ended within 0.03 Å of the higher symmetry of space group P-31m.", "Through its 6 Br, Pb shares faces with 2 Mn. Through its 6 Br, Mn shares faces with 2 Pb.", "The strongest bonds, judged by their lengths, form chains, and the shortest contact between those is Br–Br at 3.73 Å.", "Occupations of the d shells' natural orbitals, out of 1 for each spin, with U = 1.7 eV on Mn: Mn, majority 1.00 × 3, 0.76 × 2 and minority 0.27 × 2, 0.08, 0.07 × 2.", "The electrons with a U may settle in several states, and this is the lowest that a search found in this cell.", "The band gap is indirect, from a point near k = (0.33, 0.33, 0.27) to L. Both edges of the gap belong to the majority spin. The least direct gap within one spin lies at a point near k = (0.31, 0.31, 0.28). Here k is in the reciprocal axes of the conventional cell.", "Spin–orbit coupling changes the gap by at most a third, and on average narrows the direct gaps by under a third of the least one, so the bands are taken not to be inverted by it."]}, "run_times": {"relaxation_and_ground_state": ["The learned potential PET-OMat, first guess at the structure, which DFT may not use (8 atoms): 13 s on 4 vCPUs (Intel Xeon).", "r²SCAN+U+rVV10 single point, 12 runs (8 atoms, spin-polarised): from 7 s (4×4×4 k-mesh, light settings) to 13 s (48 k-points, light settings) on 4 vCPUs, summing to 1.9 min.", "r²SCAN+U+rVV10 single point, 8 runs (spin-polarised): from 6 s (16 atoms, 24 k-points, light settings) to 17 s (8 atoms, 192 k-points) on 16 vCPUs, summing to 98 s.", "r²SCAN+U+rVV10 relaxation, 6 runs (spin-polarised): from 9 s (8 atoms, 72 k-points, 5 steps) to 34 s (16 atoms, 96 k-points, 2 steps) on 16 vCPUs, summing to 2.1 min.", "r²SCAN+U+rVV10 search for the lowest filling of the orbitals (8 atoms, 12 k-points, spin-polarised, light settings): 16 s on 4 vCPUs (AMD EPYC).", "r²SCAN+U+rVV10 single point with band energies, 3 runs (8 atoms, 192 k-points, spin-polarised): from 16 s (bands at 22 k-points) to 38 s (bands at 69 k-points) on 16 vCPUs, summing to 82 s.", "r²SCAN+U+rVV10 single point with band energies (8 atoms, 48 k-points, bands at 15 k-points, spin-polarised): 21 s on 4 vCPUs (AMD EPYC).", "r²SCAN+U+rVV10+SOC single point with band energies, 2 runs (8 atoms, 48 k-points): 11 s (bands at 15 k-points) and 13 s (with a search for the band edges over many further k-points) on 16 vCPUs (AMD EPYC).", "Together these used 98 vCPU-minutes."]}}